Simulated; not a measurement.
{"formula": "ZrCo2B2", "space_group": "P2_1/m", "property": "plasma frequency and Fermi velocity", "method": {"name": "r²SCAN", "program": "The DFT code and BoltzTraP2 26.3.1", "known_error": "In our tests on 28 metals, its plasma frequencies missed the measured ones by 13% in the median and were mostly too high, most of all in the magnets Fe and FeSn, at 1.7 and 2.6 times the measured."}, "notes": ["BoltzTraP2 interpolated the bands from 553 irreducible k-points. The sums over the Fermi surface are at 300 K, without spin–orbit coupling. The plasma frequency is Drude's, unscreened. All electrons are taken to have one mean free path λ, which isn't calculated. Correlations that make electrons heavier are left out.", "The remaining notes are on the crystal's structure and ground state.", "r²SCAN puts the magnetic metals Cr, Fe and Co too low in energy beside many of their compounds, so one that has been made can seem unstable, most of all where that element is among its competing phases."], "caution": "The crystal's structure or ground state is in some doubt; see the notes after the results.", "values": {"plasma_frequency_eV": 3.21, "rms_fermi_velocity_1e5_m_per_s": 2.9, "resistivity_times_mean_free_path_1e-16_ohm_m2": 15.2, "lowest_plasma_frequency_eV": 2.12, "highest_plasma_frequency_eV": 4.09, "resistivity_times_mean_free_path_along_best_axis_1e-16_ohm_m2": 10.5, "resistivity_times_mean_free_path_along_worst_axis_1e-16_ohm_m2": 29.1}, "structure": {"cell": {"a": 3.695, "b": 3.366, "c": 8.305, "beta": 94.26}, "sites": [["Zr", "2e", 0.2175, 0.25, 0.2507], ["Co", "2e", 0.335, 0.25, 0.9046], ["Co", "2e", 0.7498, 0.25, 0.4969], ["B", "2e", 0.273, 0.25, 0.6385], ["B", "2e", 0.8495, 0.25, 0.9871]], "relaxed_in": "r²SCAN", "starting_structure": "a calculated one from the Alexandria database"}, "ground_state": {"method": "r²SCAN", "program": "dft", "energy_above_hull_meV_per_atom": 120, "magnetic_order": "none"}, "notes_on_the_results": {"notes": ["The plasma frequency is 4.09 eV along b, 3.12 at 3° from a and 2.12 at 3° from the normal to the ab plane, with a root mean square of 3.21. On their own k-mesh, these sums have 0.48 states per eV and atom at the Fermi level.", "The resistivity times λ is 10.5 × 10⁻¹⁶ Ω m² along b, 14.7 at 2° from a and 29.1 at 2° from the normal to the ab plane, with a harmonic mean of 15.2.", "The remaining notes are on the crystal's structure and ground state.", "Another structure of this formula, one from OQMD in space group I4/mmm, lies 95 meV per atom below the crystal."]}, "run_times": {"this_property": ["r²SCAN single point with band energies, 3 runs (10 atoms, 432 k-points): from 12 s (bands at 204 k-points) to 13 s (bands at 320 k-points) on 16 vCPUs (Intel Xeon), summing to 38 s.", "BoltzTraP2, band interpolation and Boltzmann transport, 2 runs (10 atoms, 7 bands): 3 s (204 irreducible k-points) and 4 s (553 irreducible k-points) on 4 vCPUs (AMD EPYC).", "Together these used 11 vCPU-minutes."]}}